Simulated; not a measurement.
{"formula": "La2CuO4", "space_group": "I4/mmm", "property": "barrier to an ion's migration", "of": {"ion": "O", "charge": -2, "mechanism": "vacancy", "path": "the easiest"}, "method": {"name": "HSE06 in a supercell, on paths from nudged elastic bands in the learned potential PET-OMat", "program": "The DFT code, with UPET 0.3.1 and ASE 3.30 for the paths", "known_error": "In our tests on 21 barriers of charged defects in insulators, nearly all of them vacancies, HSE06 missed the measured one by 0.16 eV on average and was too low in 17, where r²SCAN missed by 0.13 eV; none of those tests was on a magnet."}, "notes": ["The barrier is the least energy, above the lowest form of one isolated vacancy, at which the hops that were found join into an endless path. The energy to make the vacancy, its binding to other defects, and zero-point motion are left out.", "The supercell has 112 atoms and repeats every 11.3 Å, with the crystal's lattice held. The vacancy is made by removing O²⁻, against a uniform background charge, so no polaron goes with it. The lattice is r²SCAN's, and HSE06's own could give another barrier. The potential has no notion of charge, so its own energies may be those of another charge.", "The potential's own values come from structures that the learned potential PET-OMat relaxed and DFT didn't. The potential was trained on PBE, and has no notion of charge.", "HSE06 samples the supercell's whole zone with a mesh of 4 k-points.", "PET-OMat takes no spins as input, and learned mostly from parallel ones.", "An element's sites are numbered in the order in which the structure lists them.", "Fixed settings of the search for hops, unless a run says otherwise: BFGS relaxes the defect's forms to 0.015 eV/Å or for 150 steps, whichever comes first. A band starts with 5 to 9 images between its ends, and has springs of 1 eV/Å² and the improved tangent. FIRE moves it to 0.3 eV/Å or for 25 steps, and then, with its top image climbing and looser limits for the others, to 0.04 eV/Å or for 80 steps. A band that passes a resting place is split there. A top image that hasn't settled is then moved on its own, by BFGS. A hop is given up if its ends relax to other places, if over 0.12 eV/Å is left on its top image, or if an atom jumps over 2.2 Å between images. In a larger cell BFGS relaxes each form and saddle to 0.01 eV/Å or for 110 steps, with a saddle kept from moving along its band. Any band still running 120 minutes into the search is stopped, and so is any relaxation at 180 minutes.", "Fixed settings of DFT's correction of a hop: it takes up to 10 quasi-Newton steps, which start from the potential's force constants and move no atom over 0.2 Å. They end once the next is predicted to change the energy by under 0.02 eV, or 0.06 after the last that is allowed, and that change is added. A saddle whose first forces reach 0.15 eV/Å (rms) is also tested by a step off it, if any step is left. HSE06 takes its own such steps after the semilocal functional's, from that one's geometry and force constants wherever it has settled the cell.", "The remaining notes are on the crystal's structure and ground state.", "r²SCAN can choose the wrong magnetic order, or give one to a crystal that really has none."], "caution": "Some of these results are doubtful; see the notes after them.", "values": {"barrier_eV": 0.78, "path_crosses_the_crystal": "in the ab plane", "hops_calculated_in_DFT": [{"between": "O2 and O2", "length_Å": 2.82, "direction": "along ⟨110⟩", "saddle_above_the_lowest_form_eV": 0.78}], "neighbours_of_the_moving_ion": {"at_the_limiting_saddle": "2 La at 2.18 Å and 8 O at 3.11 to 3.43 Å", "nearest_other_atom_there": "Cu at 3.37 Å", "nearest_La_there_had_they_not_moved": "1.91 Å", "nearest_La_when_it_is_on_its_lattice_site": "4 at 2.37 Å"}, "by_the_learned_potential_alone": {"barrier_without_size_correction_eV": 0.79, "energies_along_the_limiting_hop_without_size_correction_eV": [0.0, 0.22, 0.62, 0.79, 0.62, 0.22, 0.0], "limiting_hop_bows_by_Å": 0.0}}, "structure": {"cell": {"a": 3.993, "c": 12.612}, "sites": [["La", "4e", 0, 0, 0.3517], ["Cu", "2a", 0, 0, 0], ["O", "4c", 0, 0.5, 0], ["O", "4d", 0, 0.5, 0.25]], "relaxed_in": "r²SCAN", "starting_structure": "a calculated one from the Materials Project"}, "ground_state": {"method": "r²SCAN", "program": "dft", "energy_above_hull_meV_per_atom": 0, "magnetic_order": "antiferromagnetic"}, "notes_on_the_results": {"notes": ["As the potential relaxes it in this supercell, without DFT, the vacancy is lowest at O2. It is 0.60 eV higher at O1.", "The barrier isn't corrected for the strain between the defect and its periodic copies, which is often worth 0.1 eV. The potential's correction, from a cell of 224 atoms (16.0 Å), wasn't applied, since its energies, on structures that it relaxed and DFT didn't, shift there against each other by up to 0.23 eV, which is more than strain would explain, so the cell's size may matter more than usual.", "For comparison, r²SCAN by the DFT code puts the limiting saddle 0.79 eV above the same form of the vacancy, in the same supercell, where HSE06 has 0.78.", "The supercell's net moment is 0.0 μB with the vacancy at rest, and 0.0 at the saddle. Each was started from one pattern of spins, and other states of the spins or orbitals, which weren't searched, could shift the barrier.", "On the vacancy and the saddle as r²SCAN had relaxed them, HSE06 found forces of 0.08 and 0.08 eV/Å (rms), so small that the gain from relaxing was only estimated.", "In the supercell the potential has 0.79 eV for the saddle that limits its own easiest path, and on the same structures, with no atom moved, a second potential, MACE-MPA-0, has 0.71 eV.", "The search follows a limited number of forms and hops, and can miss a lower path. Of 7 candidate hops, 5 were followed to a saddle.", "The remaining notes are on the crystal's structure and ground state.", "Without a U, the gap in r²SCAN of a compound with moments on an open d shell can be several times too narrow."]}, "run_times": {"this_property": ["PBEsol+U single point, 2 runs (14 atoms, 3×3×3 k-mesh, spin-polarised): 6 s each on 4 vCPUs (AMD EPYC).", "PBEsol+U search for the lowest filling of the orbitals (14 atoms, 3×3×3 k-mesh, spin-polarised, light settings): 7 s on 4 vCPUs (AMD EPYC).", "HSE06 single point, 2 runs (14 atoms, 36 k-points, spin-polarised): 92 s to 1.7 min each on 16 vCPUs (AMD EPYC).", "HSE06 single point, 2 runs (111 atoms, 4 k-points, spin-polarised, charged cell): 4.4 to 5.3 h each on 32 vCPUs (AMD EPYC).", "r²SCAN single point (14 atoms, 36 k-points, spin-polarised): 8 s on 4 vCPUs (AMD EPYC).", "r²SCAN single point, 4 runs (111 atoms, 4 k-points, spin-polarised, charged cell): 56 to 65 s each on 16 vCPUs (AMD EPYC), summing to 4.2 min.", "The learned potential PET-OMat, relaxations and nudged elastic bands for a vacancy's hops (111 atoms, at least 5 paths, minima and saddles relaxed again with 223 atoms): 3.2 min on 16 vCPUs (Intel Xeon).", "The learned potential PET-OMat, finite-difference Hessian to precondition DFT's steps, 2 runs (111 atoms): 1.7 to 1.8 min each on 4 vCPUs (AMD EPYC).", "Together these used 315 vCPU-hours."]}}